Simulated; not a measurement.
{"title": "On bare monoclinic HfO₂(-111), one Hf atom takes 2 tfac", "sort": "removal by an acid", "process": "A model of a step in thermal atomic layer etching. Materials and reagents are varied systematically, so this pair needn't be a known or workable etch.", "surface": "bare monoclinic HfO₂(-111). The reacting atom is one of the top Hf atoms, chosen for its low coordination. It starts with 6 O as neighbours.", "notation": "Each energy is that of its equation's right side less the left, so it's negative where energy is released. What isn't in square brackets is a gas. tfac is trifluoroacetylacetonate.", "series": [{"series": "On oxides, a metal atom takes 2 tfac", "what_changes": "the surface", "here": "bare monoclinic HfO₂(-111)"}, {"series": "On bare monoclinic HfO₂(-111), one Hf atom takes 2 of an anionic ligand", "what_changes": "the ligand", "here": "tfac"}, {"series": "On bare monoclinic HfO₂(-111), one Hf atom takes one tfac after another", "what_changes": "their number", "here": 2}], "method": {"slab": "The slab was cut from the bulk crystal, with 3 trilayers, of which the lowest is held. Its back is bare and relaxed. For this record DFT relaxed all but the 36 held atoms of the slab's 108 (Hf₃₆O₇₂), in a periodic cell of 11.87 by 12.09 Å at 114° (1.31 nm²) that is 27.5 Å high.", "dft": "Plane-wave PAW DFT in our DFT code, with a cutoff of 570 eV (around which the plane waves fade out), the Γ point alone, Gaussian smearing of 0.02 eV and a dipole correction. Each gas is one molecule in a box, at the same cutoff. Structures were converged on r²SCAN+rVV10's own forces, to 0.03 eV/Å unless a doubt says otherwise, by our optimiser, in which a learned potential only chooses the next point. Each energy is then a single point with a search for lower electronic states, magnetic ones included. The values in HSE06-D3(BJ), rev-vdW-DF2, RPBE and ωB97M-V are such single points on r²SCAN+rVV10's structures, and not those methods' own minima or saddles. RPBE has no dispersion term, so can put a state that dispersion binds, as it does a large adsorbed molecule, far too high.", "search": "Each changed surface was searched with the potential PET-MAD-S 1.6, learned from r²SCAN without spin, with D3(BJ) added, in 432 to 960 relaxations from random starts, short hot dynamics, ligands placed anew, hops of anions and hops of protons. Only forms in which every ligand is whole and bonded to the reacting atom, and no other metal atom has moved by over 1.6 Å, were counted. Those counts include a deeper search, from new starts and with more moves of anions, for the surface with 1 tfac on its Hf atom and 1 H on its O atoms and the surface with 2 tfac on its Hf atom and 2 H on its O atoms. Molecules' shapes and spins were searched with the learned potential OrbMol-v2. DFT relaxed the lowest one or few of each, and its own lowest is given. A lower form may exist."}, "known_errors": ["This sort missed our check against whether acetylacetone etches oxide powders continuously, a little or not at all, which tests only an order. Over 9 cases, the energy of an atom's whole removal from one flat face in r²SCAN+rVV10 put 7 of 20 like pairs (35%) in the measured order, where the mark was 75% and chance gives 50%. So these energies alone don't tell which oxides an acid etches. No other acid was tested. Split afterwards, 4 of 6 pairs of one valence were right, but only 3 of the other 14. The likely reason is that these energies lack the entropy of the gas that is used up, and so favour a metal that takes more ligands.", "A search with twice the effort and another seed led DFT to a form of one of the changed surfaces over 0.1 eV lower in 11 of 46 repeated cases (by up to 1.33 eV). Those repeats were made without any deeper search. On halides, slabs with 1.5 to 2.1 times the atoms changed 12 cases' energies by 0.076 eV on average (2.1% of their mean size), and by at most 0.22. VASP, on the same structures and where it found the same total moments, changed 26 cases' energies by 0.035 eV on average (1.3% of their mean size), and by at most 0.18. A finer k-mesh changed 24 cases' energies by 0.007 eV on average (0.2% of their mean size), and by at most 0.08.", "With two or more ligands on the atom, one search alone can miss a far lower form. ", "Molecules and crystals passed our check of the changes between like cases, against measured or tabulated enthalpies, which include the vibrations that these energies lack. r²SCAN+rVV10's mean errors, with their shares of the enthalpies' mean size, were 0.17 eV (5%) for 19 sublimations of halides, 0.10 eV (9%) for 13 gaseous dimers and adducts, 0.31 eV (33%) for 9 gas reactions that each exchange two to four F for Cl (half of it from InF₃ alone) and 0.33 eV (35%) for 4 reactions that form gaseous acetylacetonates. In the first two groups its values mostly lie above the enthalpies. On r²SCAN+rVV10's structures the four shares were 4, 8, 50 and 52% in HSE06-D3(BJ); 11, 10, 39 and 46% in rev-vdW-DF2; 43, 42, 41 and 53% in RPBE; 4, 5, 35 and 24% in ωB97M-V.", "Energies are electronic ones, extrapolated to no smearing, with no zero-point, thermal or entropy terms and no spin–orbit coupling. They hold for this slab and coverage, and the slab's size wasn't varied for this case.", "These are differences between minima. No barrier was calculated, nor any decomposition of the ligands, and each gas is the one written molecule, though some would condense or form larger ones."], "values": [{"quantity": "energy to take up the last ligand from its acid", "definition": "[the surface with 1 tfac on its Hf atom and 1 H on its O atoms] + Htfac → [the surface with 2 tfac on its Hf atom and 2 H on its O atoms]", "eV": {"r²SCAN+rVV10": -2.37, "HSE06-D3(BJ)": -2.3, "rev-vdW-DF2": -1.94, "RPBE": -0.35, "ωB97M-V": -2.46}, "agreement": "The 4 methods with dispersion agree on the sign, and span 0.52 eV, or 22% of r²SCAN+rVV10's value. RPBE, without dispersion, has the same sign as r²SCAN+rVV10."}], "notes": ["In the search for the surface with 2 tfac on its Hf atom and 2 H on its O atoms, the learned potential met a form 0.48 eV below its own lowest, in which a ligand was no longer bonded to the reacting atom, and which DFT didn't calculate. That form was passed over, so the state may be metastable.", "With 2 tfac, 1 of the surface's own O has changed site. That state's energy includes this, on which the methods can differ much."], "states": {"about": "All of these are r²SCAN+rVV10's, unless a key names another method. An atom's number is its place in the cell, and a bonded neighbour is any atom within about 1.3 times the sum of the covalent radii. A slab's gap and edges are those of the whole thin slab at its k-points, surface states and underside included, so they aren't the material's own. The dipole is the whole cell's, and is positive where its positive end is on top. Numbers differ from state to state. Positions are those of the reacting atom, its ligands and their bonded neighbours, or of the atoms around a vacancy, with the vacuum along +z.", "each": [{"state": "the starting surface", "formula": "Hf₃₆O₇₂", "bonds_that_tie_it_to_the_surface_Å": {"Hf99": [1.97, 1.99, 2.11, 2.24, 2.26, 2.26]}, "bader_charges_e": {"Hf99": 2.69}, "gap_eV": {"r²SCAN+rVV10": 4.56, "HSE06-D3(BJ)": 5.67}, "band_edges_from_the_vacuum_eV": {"r²SCAN+rVV10": {"highest_filled": -6.86, "lowest_empty": -2.3}, "HSE06-D3(BJ)": {"highest_filled": -7.54, "lowest_empty": -1.87}}, "dipole_e_Å": 0.0}, {"state": "the surface with 1 tfac on its Hf atom and 1 H on its O atoms", "formula": "Hf₃₆C₅H₅O₇₄F₃", "other_starts_relaxed_by_dft_lie_higher_by_eV": [0.0, 0.01], "bonded_neighbours_Å": {"Hf99": "O75 2.09, O96 2.12, O109 2.16, O78 2.16, O106 2.17, O105 2.20, O102 2.21", "H123": "O106 0.96"}, "bonds_that_tie_it_to_the_surface_Å": {"Hf99": [2.09, 2.12, 2.16, 2.17, 2.2, 2.21]}, "ligands'_bonds_to_metal_atoms_Å": ["tfac: O109–Hf99 2.16, O118–Hf89 2.15"], "rise_from_its_starting_place_Å": 0.08, "bader_charges_e": {"Hf99": 2.78, "O109": -1.25, "O118": -1.28, "sum over the ligands": -0.77}, "gap_eV": {"r²SCAN+rVV10": 3.16, "HSE06-D3(BJ)": 4.24}, "dipole_e_Å": 0.38}, {"state": "the surface with 2 tfac on its Hf atom and 2 H on its O atoms", "formula": "Hf₃₆C₁₀H₁₀O₇₆F₆", "other_starts_relaxed_by_dft_lie_higher_by_eV": [0.16, 1.28, 1.3, 1.32, 1.48], "bonded_neighbours_Å": {"Hf99": "O106 2.05, O75 2.08, O78 2.09, O134 2.15, O102 2.19, O105 2.24, O118 2.33", "H123": "O108 0.99", "H124": "O96 0.96"}, "bonds_that_tie_it_to_the_surface_Å": {"Hf99": [2.05, 2.08, 2.09, 2.19, 2.24]}, "ligands'_bonds_to_metal_atoms_Å": ["tfac: O109–Hf88 2.17, O118–Hf82 2.23, O118–Hf99 2.33", "tfac: O125–Hf89 2.13, F128–Hf91 2.54, O134–Hf99 2.15"], "rise_from_its_starting_place_Å": 0.03, "bader_charges_e": {"Hf99": 2.76, "O109": -1.25, "O118": -1.31, "O125": -1.26, "O134": -1.27, "sum over the ligands": -1.52}, "gap_eV": {"r²SCAN+rVV10": 2.64, "HSE06-D3(BJ)": 3.69}, "band_edges_from_the_vacuum_eV": {"r²SCAN+rVV10": {"highest_filled": -5.97, "lowest_empty": -3.33}, "HSE06-D3(BJ)": {"highest_filled": -6.66, "lowest_empty": -2.97}}, "dipole_e_Å": 0.65}, {"state": "Htfac", "formula": "C₅H₅O₂F₃", "bonded_neighbours_Å": {"H1": "O11 1.02"}, "bader_charges_e": {"H1": 0.65, "O11": -1.19}}]}, "run_times": ["r²SCAN+rVV10 relaxation in our DFT code, with the learned potential PET-MAD choosing the steps, 11 runs (108 to 138 atoms): 40 to 1,072 s each on 16 vCPUs (AMD EPYC, Intel Xeon, Intel Xeon 6975P-C).", "r²SCAN+rVV10 single point in our DFT code, with a search for lower electronic states, 11 runs (108 to 138 atoms): 88 to 895 s each on 16 vCPUs (AMD EPYC, Intel Xeon).", "search for low forms with the learned potential PET-MAD and D3(BJ), 5 runs (111 to 138 atoms): 1,088 to 8,841 s each on 16 vCPUs (AMD EPYC, Intel Xeon).", "search for low forms with the learned potential PET-MAD and D3(BJ), 2 runs (108 to 111 atoms): 1,807 to 2,414 s each on 32 vCPUs (AMD EPYC).", "rev-vdW-DF2 single point in our DFT code, with a search for lower electronic states, 3 runs (108 to 138 atoms): 42 to 67 s each on 16 vCPUs (AMD EPYC).", "RPBE single point in our DFT code, with a search for lower electronic states, 3 runs (108 to 138 atoms): 43 to 81 s each on 16 vCPUs (AMD EPYC, Intel Xeon).", "HSE06-D3(BJ) single point in our DFT code, with a search for lower electronic states (108 atoms): 19 s on one H200.", "ωB97M-V single point in our DFT code, with a search for lower electronic states (108 atoms): 45 s on one H200.", "HSE06-D3(BJ) single point in our DFT code, with a search for lower electronic states (123 atoms): 38 s on one H100.", "ωB97M-V single point in our DFT code, with a search for lower electronic states (123 atoms): 68 s on one H100.", "HSE06-D3(BJ) single point in our DFT code, with a search for lower electronic states (138 atoms): 1,564 s on 16 vCPUs (AMD EPYC 9755).", "ωB97M-V single point in our DFT code, with a search for lower electronic states (138 atoms): 4,677 s on 16 vCPUs (Intel Xeon).", "search for a molecule's low forms with the learned potential OrbMol-v2 (15 atoms): 101 s on 8 vCPUs (AMD EPYC).", "r²SCAN+rVV10 relaxation of a molecule in our DFT code, with the learned potential OrbMol-v2 choosing the steps (15 atoms): 47 s on 16 vCPUs (AMD EPYC).", "r²SCAN+rVV10 single point of a molecule in our DFT code, with a search for lower electronic states (15 atoms): 43 s on 16 vCPUs (AMD EPYC).", "rev-vdW-DF2 single point of a molecule in our DFT code, with a search for lower electronic states (15 atoms): 20 s on 16 vCPUs (AMD EPYC).", "RPBE single point of a molecule in our DFT code, with a search for lower electronic states (15 atoms): 10 s on 16 vCPUs (AMD EPYC).", "HSE06-D3(BJ) single point of a molecule in our DFT code, with a search for lower electronic states (15 atoms): 19 s on one H200.", "ωB97M-V single point of a molecule in our DFT code, with a search for lower electronic states (15 atoms): 22 s on one H200."]}